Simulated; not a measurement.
{"formula": "Pd8In2S", "space_group": "P4/mmm", "property": "phonon-limited electrical resistivity", "method": {"name": "Harmonic phonons and their coupling to the electrons by linear response in r²SCAN, without spin–orbit coupling, and then the Boltzmann equation, whose result our own script scales to the converged plasma energy", "program": "dft", "known_error": "In our tests it gave 0.35 to 1.6 times the measured resistivities of 37 compounds, and typically 0.85 times."}, "notes": ["The mesh of phonons stands for a supercell 11 Å wide. The electrons' smearing of 0.4 eV, with which the phonons were calculated, can hide a weak charge-density wave. For the sums over the Fermi surface, the phonons and their coupling were interpolated onto a much denser mesh.", "The resistivity that is given without an axis is the inverse of the conductivity's mean over directions, the mean free path is a mean too, and the plasma energy a root mean square.", "In our tests on 20 superconductors, λ in r²SCAN was typically 1.5 times the value inferred from experiment."], "caution": "Some of these results are doubtful; see the notes after them.", "values": {"resistivity_300K_microohm_cm": 27, "resistivity_by_axis_300K_microohm_cm": {"a": 26, "c": 31}, "resistivity_rise_300K_percent_per_K": 0.36, "resistivity_77K_microohm_cm": 4.6, "resistivity_of_8nm_wire_along_best_of_three_axes_300K_microohm_cm": 55, "current_weighted_mean_free_path_300K_nm": 12, "drude_lifetime_300K_fs": 20, "electronic_thermal_conductivity_by_wiedemann_franz_300K_W_per_m_K": 27, "plasma_energy_eV": 3.0, "plasma_energy_by_axis_eV": {"a": 3.2, "c": 2.7}, "root_mean_square_fermi_speed_1e6_m_per_s": 0.43, "states_of_both_spins_at_fermi_level_per_eV_per_atom": 0.31, "electron_phonon_coupling_lambda": 0.23, "transport_electron_phonon_coupling": 0.23, "phonon_energy_below_which_half_of_the_transport_coupling_lies_meV": 14, "phonon_energy_below_which_half_of_the_resistivity_at_77K_lies_meV": 11}, "structure": {"cell": {"a": 3.987, "c": 10.949}, "sites": [["Pd", "2e", 0, 0.5, 0.5], ["Pd", "2g", 0, 0, 0.3158], ["Pd", "4i", 0, 0.5, 0.1322], ["In", "2h", 0.5, 0.5, 0.3194], ["S", "1a", 0, 0, 0]], "relaxed_in": "r²SCAN", "starting_structure": "a calculated one, made by putting other elements into a structure from the Materials Project or the Crystallography Open Database and relaxing it with the learned potential PET-OMat"}, "ground_state": {"method": "r²SCAN", "program": "dft", "energy_above_hull_meV_per_atom": 5, "magnetic_order": "none"}, "notes_on_the_results": {"notes": ["In μΩ cm, the resistivity is 1207 times the transport coupling, λ_tr, over the square of the plasma energy in eV, times 0.96 for how fully 300 K excites the phonons, and times 0.95 for the rest: the current favours the states that scatter least, and the bands change within kT of the Fermi level. The rise with temperature and the value at 77 K are by Ziman's formula, which at 77 K lay 10 to 80% above the full Boltzmann equation in our tests.", "The wire is a square one along a, the best of three directions at right angles, whose walls scatter every electron diffusely. Wires in other directions may differ: in our two tests on cubic metals, they gave up to 7% more in NiAl, and about twice as much in ReO₃.", "The mean free path isn't scaled to the converged plasma energy, and its convergence with the mesh for the Fermi surface wasn't checked. With an eighth of the points on the mesh for the Fermi surface, the resistivity comes out 2% lower, and changes by up to 3% along single directions, and the wire's differs by 1%. The full mesh's density of states is within 3% of the converged one. The phonons' own mesh wasn't refined. At q = (0, 0, 0.5), q = (0.5, 0, 0.5) and q = (0.5, 0.5, 0.5) in the reciprocal axes of the cell that is given, where a distortion would double the primitive cell, the phonons are merely interpolated, so an instability there could be missed."]}, "run_times": {"this_property": ["r²SCAN single point, 2 runs (11 atoms): 8 s (64 k-points) and 27 s (486 k-points) on 4 vCPUs (Intel Xeon).", "r²SCAN relaxation (11 atoms, 256 k-points, 4 steps): 4 s on 16 vCPUs (AMD EPYC).", "r²SCAN DFPT electron–phonon coupling with its ground state, Boltzmann resistivity and Eliashberg equations (11 atoms, 216 k-points, 8-point q-mesh, 4,096-point fine k- and q-mesh): 36 min on 60 vCPUs (Intel Xeon).", "Together these used 36 vCPU-hours."]}}